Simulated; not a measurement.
{"formula": "GaN", "space_group": "P6_3mc", "property": "a dopant's or impurity's charge states, levels and formation energy", "of": {"defect": "Cu on Ga's site"}, "series": ["Guests on Ga's site in GaN (P6_3mc)", "Cu on Ga's site in different crystals"], "results": {"r²SCAN": {"method": {"name": "r²SCAN supercell at one k-point, searched from several starting structures in PBEsol, corrected for its size, and set against HSE06's band edges, with the energies of the states that are stable or nearly so from a larger supercell of 140 atoms", "program": "VASP 6.6.1 for the supercells and the alignment of the band edges, and our DFT code for the host's permittivities, gap in HSE06 and competing phases, with our own scripts for the search, the relaxations and the size correction", "known_error": "As it's run here, against 45 measured levels of 3d metals on a site (19 in Si or Ge), this method was 0.21 eV off on average, or 17% of the gap (101% at worst), and mostly too high, where guessing mid-gap is 24% off. Any that it didn't find in the gap (8) count as at its edge. That missed our pass mark, since it often mistook the change from one guest to another. As it's run here, 30 levels of 3d metals were 0.19 eV from measured ones on average, or 22% of their mean depth, and mostly too high. Any that it didn't find in the gap (1) count as at its edge. The tests of the method as it's run here weren't blind: the calculation, and our rules for which values count, were refined after results on those cases had been seen, though nothing was fitted to them. With earlier builds and no larger supercell, a blind test passed our mark on 28 levels of Ti to Cu, nearly all in tetrahedral semiconductors, whose depths were 0.18 eV from measured ones on average (21% of the mean depth), though both in gaps of over 3.5 eV were 0.8 eV too high. Formation energies were checked only for 8 interstitial 3d metals in Si, and were 0.43 eV (16%) from measured ones on average, and mostly too low.", "formation_energies": "They are VASP's, all lowered by 0.02 eV, which is our DFT code's difference from it on single points at a charge of −1, each with its own elements. That is because VASP's PAW files here are lighter."}, "values": {"host_band_gap_in_HSE06_eV": 3.21, "stable_charges": [1, 0, -1, -2], "transition_levels": [{"charges": "+1/0", "above_valence_band_eV": 0.7, "below_conduction_band_eV": 2.52}, {"charges": "0/-1", "above_valence_band_eV": 1.5, "below_conduction_band_eV": 1.71}, {"charges": "-1/-2", "above_valence_band_eV": 2.8, "below_conduction_band_eV": 0.41}], "formation_energy_with_fermi_level_at_valence_band_top_eV": {"+1": 3.36, "0": 4.06, "-1": 5.56, "-2": 8.36}, "formation_energy_with_fermi_level_in_mid_gap_eV": 3.96, "growth_for_these_energies": {"favours_the_defect": "most", "chemical_potentials_from_elements_at_0_K_eV": {"Cu": -0.05, "Ga": -0.27}, "in_equilibrium_with": ["N₂ gas at 1000 K and 1 bar", "solid Cu₃Ga from the Materials Project"]}, "unpaired_electrons": {"+1": 3, "0": 2, "-1": 1, "-2": 0}, "capture_of_a_carrier": {"charge_before": 0, "captures": "electron", "zero_phonon_line_eV": 1.71, "relaxation_energy_eV": 0.37, "mean_phonon_energy_meV": 68, "huang_rhys_factor": 5.4, "classical_barrier_to_nonradiative_capture_eV": 1.23, "emission_peak_if_radiative_eV": 1.34, "emission_width_at_300_K_eV": 0.4}}, "bader_charges": {"method": "Bader's partition of r²SCAN's density in our DFT code, on VASP's structures and spins, in units of e. They are usually much smaller than formal charges.", "by_the_cell's_charge": {"+1": {"guest": 1.1, "atom_that_it_replaces": 1.67, "nearest_neighbours": [{"element": "N", "count": 4, "mean_charge": -1.46, "in_the_perfect_crystal": -1.67}]}, "0": {"guest": 1.05, "atom_that_it_replaces": 1.67, "nearest_neighbours": [{"element": "N", "count": 4, "mean_charge": -1.54, "in_the_perfect_crystal": -1.67}]}, "−1": {"guest": 0.92, "atom_that_it_replaces": 1.67, "nearest_neighbours": [{"element": "N", "count": 4, "mean_charge": -1.62, "in_the_perfect_crystal": -1.67}]}, "−2": {"guest": 0.59, "atom_that_it_replaces": 1.67, "nearest_neighbours": [{"element": "N", "count": 4, "mean_charge": -1.66, "in_the_perfect_crystal": -1.67}]}}}, "second_code": {"method": "Our DFT code repeated the stable states in r²SCAN as single points on VASP's structures and spins, with its own PAW files and its own energies of the elements. It then searched each for a lower electronic state, with the spin free and the atoms held. The structures, the band edges, any change in a larger supercell and any hydrogen-like estimate are taken from the first calculation, so those aren't checked.", "levels_above_valence_band": {"(+1/0)": {"VASP_eV": 0.7, "dft_eV": 0.71, "difference_as_percent_of_the_gap": 0.3}, "(0/−1)": {"VASP_eV": 1.5, "dft_eV": 1.5, "difference_as_percent_of_the_gap": 0.0}, "(−1/−2)": {"VASP_eV": 2.8, "dft_eV": 2.83, "difference_as_percent_of_the_gap": 0.9}}, "formation_energy_from_the_elements_in_mid_gap": {"VASP_eV": 4.19, "dft_eV": 4.17, "difference_as_percent": -0.4}, "search_by_charge": {"+1": "It found no state more than 0.05 eV lower.", "0": "It found no state more than 0.05 eV lower.", "−1": "It found no state more than 0.05 eV lower.", "−2": "It found no state more than 0.05 eV lower."}}, "g0w0": {"method": "Our DFT code ran G₀W₀ from r²SCAN, without spin–orbit coupling, on the host's own cell, with a k-mesh of 5×5×3, and on the defect's closed shells, with the supercell's 72 sites and one k-point. A closed shell's quasiparticle gives the level with the atoms held, and our own code corrects that for the cell's size, taking its charge as a point. VASP's energy of the relaxation that follows is added where an electron leaves, and subtracted where one arrives. A level that takes several electrons at once is the mean of its steps. These levels weren't converged in the cell's size or checked against measurements, and a d or f level can depend strongly on the functional from which G₀W₀ starts.", "host's_gap_eV": 3.54, "levels": {"(−1/−2)": {"r²SCAN's_level_as_percent_of_HSE06's_gap": 87, "doubt": "Our DFT code warned of this quasiparticle, or it mixes several of r²SCAN's orbitals.", "G₀W₀'s_level_above_its_valence_band_eV": 3.23, "as_percent_of_its_gap": 91, "steps": [{"from_charge": -2, "to_charge": -1, "G₀W₀'s_level_with_the_atoms_held_eV": 3.04, "r²SCAN's_relaxation_energy_eV": 0.37, "change_in_a_larger_supercell_eV": -0.18}]}}}}, "HSE06": {"method": {"name": "HSE06 supercell at one k-point, with the atoms relaxed from where r²SCAN left them after a search in PBEsol, and corrected for its size, with r²SCAN's changes of energy in a larger supercell of 140 atoms", "program": "Our DFT code, after the semilocal runs in VASP 6.6.1, with our own scripts for the search, the relaxations and the size correction", "known_error": "As it's run here, against 45 measured levels of 3d metals on a site (19 in Si or Ge), this method was 0.18 eV off on average, or 16% of the gap (101% at worst), where guessing mid-gap is 24% off. Any that it didn't find in the gap (7) count as at its edge. That missed our pass mark, since it often mistook the change from one guest to another. As it's run here, 30 levels of 3d metals were 0.18 eV from measured ones on average, or 21% of their mean depth. Any that it didn't find in the gap (5) count as at its edge. The tests of the method as it's run here weren't blind: the calculation, and our rules for which values count, were refined after results on those cases had been seen, though nothing was fitted to them."}, "values": {"host_band_gap_eV": 3.21, "stable_charges": [1, 0, -1, -2], "transition_levels": [{"charges": "+1/0", "above_valence_band_eV": 0.34, "below_conduction_band_eV": 2.88}, {"charges": "0/-1", "above_valence_band_eV": 1.04, "below_conduction_band_eV": 2.17}, {"charges": "-1/-2", "above_valence_band_eV": 2.84, "below_conduction_band_eV": 0.37}], "capture_of_a_carrier": {"charge_before": 0, "captures": "electron", "zero_phonon_line_eV": 2.17, "relaxation_energy_eV": 0.42, "mean_phonon_energy_meV": 67, "huang_rhys_factor": 6.3, "classical_barrier_to_nonradiative_capture_eV": 1.83, "emission_peak_if_radiative_eV": 1.75, "emission_width_at_300_K_eV": 0.43}}}, "DD-RSH-CAM": {"method": {"name": "DD-RSH-CAM supercell at one k-point, with the atoms relaxed from where r²SCAN left them after a search in PBEsol, and corrected for its size, with r²SCAN's changes of energy in a larger supercell of 140 atoms", "program": "Our DFT code, after the semilocal runs in VASP 6.6.1, with our own scripts for the search, the relaxations and the size correction", "known_error": "As it's run here, against 42 measured levels of 3d metals on a site (19 in Si or Ge), this method was 0.23 eV off on average, or 19% of the gap (89% at worst), where guessing mid-gap is 24% off. Any that it didn't find in the gap (7) count as at its edge. That missed our pass mark, since it often mistook the change from one guest to another. It gave no value for 3 more. As it's run here, 27 levels of 3d metals were 0.44 eV from measured ones on average, or 51% of their mean depth. We count that as a miss. Any that it didn't find in the gap (7) count as at its edge. It gave no value for 3 more, which may be the harder ones. The tests of the method as it's run here weren't blind: the calculation, and our rules for which values count, were refined after results on those cases had been seen, though nothing was fitted to them."}, "values": {"host_band_gap_eV": 3.63, "stable_charges": [1, 0, -1], "transition_levels": [{"charges": "+1/0", "above_valence_band_eV": 0.33, "below_conduction_band_eV": 3.3}, {"charges": "0/-1", "above_valence_band_eV": 1.13, "below_conduction_band_eV": 2.51}], "capture_of_a_carrier": {"charge_before": 0, "captures": "electron", "zero_phonon_line_eV": 2.51, "relaxation_energy_eV": 0.64, "mean_phonon_energy_meV": 52, "huang_rhys_factor": 12.4, "classical_barrier_to_nonradiative_capture_eV": 1.35, "emission_peak_if_radiative_eV": 1.86, "emission_width_at_300_K_eV": 0.49}}}}, "agreement": "The functionals r²SCAN, HSE06 and DD-RSH-CAM agree that this defect can turn positive (a donor level) or negative (an acceptor level), but not on its charges: in r²SCAN and HSE06 it is stable at a charge of +1, 0, −1 and −2; in DD-RSH-CAM at +1, 0 and −1. A level counts here however deep it is, and needn't dope the crystal. Of the levels that can be compared, (0/−1) differs most: r²SCAN, HSE06 and DD-RSH-CAM put it 47%, 32% and 31% of the way up their gaps, and differ by 16% of the gap. These results aren't independent: the hybrids start from r²SCAN's structures and spins, or from each other's, and try no other charge, and r²SCAN takes HSE06's band edges.", "formation_energy_from_the_elements_in_mid_gap": {"about": "The guest comes from its element at 0 K, and any atom that it replaces returns to its own, so no compound limits their chemical potentials. The Fermi level is in the middle of HSE06's gap, and each method has its own lowest charge there. The elements have r²SCAN's structures and magnetic orders in each method, but for weak moments and moves worth under 0.05 eV, and any change that r²SCAN found in a larger supercell is added in each. Unless it's noted otherwise, the r²SCAN and rev-vdW-DF2 values are VASP's, shifted by our DFT code's difference from it on single points in r²SCAN. The HSE06 value comes from the same code and supercells as its levels, with no dispersion forces. The rev-vdW-DF2 value comes from single points in VASP on r²SCAN's structures and spins, at each charge within 0.5 eV of the lowest in r²SCAN. HSE06's and rev-vdW-DF2's formation energies haven't been checked against measurements.", "r²SCAN": {"program": "VASP, shifted towards our DFT code", "charge": -1, "energy_eV": 4.17}, "HSE06": {"program": "our DFT code", "charge": -1, "energy_eV": 4.06, "by_charge_with_fermi_level_at_valence_band_top_eV": {"+1": 4.29, "0": 4.63, "−1": 5.67, "−2": 8.51}}, "rev-vdW-DF2": {"program": "VASP, shifted towards our DFT code", "charge": -1, "energy_eV": 4.06}, "agreement": {"on_the_sign": "they agree", "spread_eV": 0.11, "spread_as_percent_of_the_mean_size": 3}}, "explaining_quantities": {"about": "These are for the first supercell, and the charges that came out stable, except those whose energy is only an estimate. Each functional relaxes from the last one's structure, and stops once it's predicted to gain under 8 meV more (16 in r²SCAN, after its first step), so distances may be a few hundredths of an Å off its own minimum, or still the last one's. One k-point can split bonds that should be equal, by as much as 6% for a soft centre in a narrow gap, and so a splitting of that size doesn't show a real distortion. A guest's move off its site may be false too. Orbitals are Kohn–Sham ones at the supercell's one k-point, which misses the band edges, and count from that functional's own valence-band top with no correction for the cell's charge, so they aren't transition levels. The nearest atoms needn't all be bonded.", "host_band_edges_on_r²SCAN's_structure_with_the_mean_potentials_aligned": {"r²SCAN": {"valence_band_top_eV": 0.0, "conduction_band_bottom_eV": 2.33}, "HSE06": {"valence_band_top_eV": -0.56, "conduction_band_bottom_eV": 2.65}}, "host_static_permittivity_in_r²SCAN_principal_values": [9.6, 9.6, 10.6], "r²SCAN": {"moments_and_shares": "within VASP's atomic spheres", "nearest_atoms_of_the_replaced_atom_Å": {"N": [1.95, 1.95, 1.95, 1.95]}, "by_charge": {"+1": {"nearest_atoms_Å": {"N": [1.95, 1.95, 1.95, 1.95]}, "guest_off_its_site_Å": 0.01, "largest_move_of_a_host_atom_Å": 0.03, "the_cell's_moment_μB": 3, "moment_on_the_guest_μB": 0.84, "highest_filled_orbital": {"eV": -0.17, "percent_on_the_guest": 3}, "lowest_empty_orbital": {"eV": 0.26, "percent_on_the_guest": 40}}, "0": {"nearest_atoms_Å": {"N": [1.96, 1.97, 1.98, 1.99]}, "guest_off_its_site_Å": 0.05, "largest_move_of_a_host_atom_Å": 0.06, "the_cell's_moment_μB": 2, "moment_on_the_guest_μB": 0.75, "highest_filled_orbital": {"eV": 0.24, "percent_on_the_guest": 41}, "lowest_empty_orbital": {"eV": 0.75, "percent_on_the_guest": 49}}, "-1": {"nearest_atoms_Å": {"N": [1.98, 2.01, 2.02, 2.02]}, "guest_off_its_site_Å": 0.03, "largest_move_of_a_host_atom_Å": 0.1, "the_cell's_moment_μB": 1, "moment_on_the_guest_μB": 0.55, "highest_filled_orbital": {"eV": 0.98, "percent_on_the_guest": 58}, "lowest_empty_orbital": {"eV": 1.52, "percent_on_the_guest": 63}}, "-2": {"nearest_atoms_Å": {"N": [2.02, 2.05, 2.06, 2.07]}, "guest_off_its_site_Å": 0.08, "largest_move_of_a_host_atom_Å": 0.14, "the_cell's_moment_μB": 0, "highest_filled_orbital": {"eV": 2.32, "percent_on_the_guest": 77}, "lowest_empty_orbital": {"eV": 3.49, "percent_on_the_guest": 1}}}}, "HSE06": {"moments_and_shares": "Hirshfeld's and Voronoi's, in our DFT code", "nearest_atoms_of_the_replaced_atom_Å": {"N": [1.95, 1.95, 1.95, 1.95]}, "by_charge": {"+1": {"nearest_atoms_Å": {"N": [1.96, 1.96, 1.96, 1.96]}, "guest_off_its_site_Å": 0.01, "largest_move_of_a_host_atom_Å": 0.04, "the_cell's_moment_μB": 3, "moment_on_the_guest_μB": 0.9, "highest_filled_orbital": {"eV": -0.24, "percent_on_the_guest": 1}, "lowest_empty_orbital": {"eV": 1.07, "percent_on_the_guest": 31}}, "0": {"nearest_atoms_Å": {"N": [1.96, 1.97, 1.98, 2.0]}, "guest_off_its_site_Å": 0.06, "largest_move_of_a_host_atom_Å": 0.07, "the_cell's_moment_μB": 2, "moment_on_the_guest_μB": 0.85, "highest_filled_orbital": {"eV": -0.06, "percent_on_the_guest": 16}, "lowest_empty_orbital": {"eV": 1.61, "percent_on_the_guest": 36}}, "-1": {"nearest_atoms_Å": {"N": [1.96, 2.02, 2.03, 2.05]}, "guest_off_its_site_Å": 0.02, "largest_move_of_a_host_atom_Å": 0.1, "the_cell's_moment_μB": 1, "moment_on_the_guest_μB": 0.7, "highest_filled_orbital": {"eV": 0.39, "percent_on_the_guest": 23}, "lowest_empty_orbital": {"eV": 2.92, "percent_on_the_guest": 65}}, "-2": {"nearest_atoms_Å": {"N": [2.04, 2.08, 2.08, 2.1]}, "guest_off_its_site_Å": 0.08, "largest_move_of_a_host_atom_Å": 0.17, "the_cell's_moment_μB": 0, "highest_filled_orbital": {"eV": 1.9, "percent_on_the_guest": 61}, "lowest_empty_orbital": {"eV": 4.38, "percent_on_the_guest": 1}}}}, "DD-RSH-CAM": {"moments_and_shares": "Hirshfeld's and Voronoi's, in our DFT code", "nearest_atoms_of_the_replaced_atom_Å": {"N": [1.95, 1.95, 1.95, 1.95]}, "by_charge": {"+1": {"nearest_atoms_Å": {"N": [1.9, 2.01, 2.03, 2.08]}, "guest_off_its_site_Å": 0.05, "largest_move_of_a_host_atom_Å": 0.1, "the_cell's_moment_μB": 3, "moment_on_the_guest_μB": 1.0, "highest_filled_orbital": {"eV": -0.27, "percent_on_the_guest": 0}, "lowest_empty_orbital": {"eV": 1.37, "percent_on_the_guest": 12}}, "0": {"nearest_atoms_Å": {"N": [1.95, 1.96, 1.96, 2.28]}, "guest_off_its_site_Å": 0.18, "largest_move_of_a_host_atom_Å": 0.15, "the_cell's_moment_μB": 2, "moment_on_the_guest_μB": 0.94, "highest_filled_orbital": {"eV": -0.18, "percent_on_the_guest": 3}, "lowest_empty_orbital": {"eV": 2.08, "percent_on_the_guest": 10}}, "-1": {"nearest_atoms_Å": {"N": [1.97, 2.02, 2.04, 2.06]}, "guest_off_its_site_Å": 0.03, "largest_move_of_a_host_atom_Å": 0.1, "the_cell's_moment_μB": 1, "moment_on_the_guest_μB": 0.89, "highest_filled_orbital": {"eV": 0.12, "percent_on_the_guest": 8}, "lowest_empty_orbital": {"eV": 4.86, "percent_on_the_guest": 1}}}}}, "structure": {"host": {"relaxed_in": "r²SCAN", "relaxed_by": "our DFT code", "cell": {"a": 3.184, "c": 5.184}, "sites": [["Ga", "2b", "1/3", "2/3", 0], ["N", "2b", "1/3", "2/3", 0.3768]], "starting_structure": "a calculated one from the Materials Project"}, "defect_in_r²SCAN": {"supercell_vectors_Å": [[9.552, 0.0, 0.0], [4.776, 8.272, 0.0], [0.0, 0.0, 10.369]], "the_16_nearest_atoms_from_the_guest_by_charge_Å": {"+1": [["N", 0.01, -0.01, 1.95], ["N", -1.6, -0.92, -0.64], ["N", 1.61, -0.91, -0.63], ["N", 0.02, 1.84, -0.64], ["Ga", 0.01, 1.85, 2.59], ["Ga", -3.18, 0.02, 0.02], ["Ga", 1.59, -0.91, -2.6], ["Ga", -1.6, -0.93, 2.59], ["Ga", 0.01, 1.83, -2.61], ["Ga", -1.58, -0.92, -2.61], ["Ga", -1.57, -2.77, 0.02], ["Ga", -1.6, 2.76, 0.01], ["Ga", 1.62, -0.93, 2.59], ["Ga", 1.6, -2.77, 0.02], ["Ga", 1.62, 2.76, 0.01], ["Ga", 3.2, 0.03, 0.02]], "0": [["N", -0.06, 1.87, -0.6], ["N", 1.58, -0.98, -0.65], ["N", -0.06, 0.02, 1.98], ["N", -1.63, -0.94, -0.63], ["Ga", 3.13, -0.02, 0.01], ["Ga", -0.05, 1.81, -2.56], ["Ga", 1.54, -0.93, 2.58], ["Ga", 1.55, 2.75, 0.02], ["Ga", 1.55, -0.95, -2.58], ["Ga", 1.55, -2.78, 0.01], ["Ga", -0.06, 1.84, 2.6], ["Ga", -1.62, -0.94, -2.58], ["Ga", -1.62, -2.77, 0.02], ["Ga", -1.64, -0.92, 2.6], ["Ga", -1.64, 2.76, 0.02], ["Ga", -3.21, 0.0, 0.02]], "-1": [["N", -1.6, -0.92, -0.7], ["N", 1.63, -0.96, -0.68], ["N", 0.02, 0.01, 2.02], ["N", -0.02, 1.9, -0.68], ["Ga", -1.56, -0.9, 2.57], ["Ga", -1.57, -2.73, -0.03], ["Ga", -3.15, 0.01, -0.03], ["Ga", 1.59, -0.91, 2.57], ["Ga", 0.0, 1.83, 2.57], ["Ga", 3.17, 0.0, -0.03], ["Ga", 1.57, 2.75, -0.03], ["Ga", 1.6, -2.74, -0.03], ["Ga", 1.59, -0.92, -2.6], ["Ga", 0.0, 1.84, -2.6], ["Ga", -1.58, 2.77, -0.03], ["Ga", -1.58, -0.91, -2.62]], "-2": [["N", -0.02, -0.02, 2.02], ["N", -0.02, 1.91, -0.76], ["N", 1.65, -0.97, -0.75], ["N", -1.67, -0.97, -0.75], ["Ga", -0.02, 1.8, 2.51], ["Ga", 1.55, -0.93, 2.51], ["Ga", -1.6, -0.93, 2.51], ["Ga", 1.55, 2.72, -0.09], ["Ga", 3.14, -0.03, -0.09], ["Ga", -1.58, 2.72, -0.09], ["Ga", 1.57, -2.73, -0.09], ["Ga", -3.16, -0.03, -0.09], ["Ga", -1.6, -2.73, -0.09], ["Ga", -0.02, 1.81, -2.64], ["Ga", 1.56, -0.93, -2.64], ["Ga", -1.61, -0.93, -2.64]]}}}, "notes": {"on all the methods": ["Charges from +2 to −4 were calculated, in a supercell of 72 atoms whose images lie 9.6 Å apart. There, at one mean-value k-point, away from Γ, VASP relaxed 43 defect structures with PBEsol, and then, with r²SCAN, the best at each charge that the defect held. A relaxation stops, often at its first step in the second functional, once it is predicted to gain under 4 meV more in the first or 8 meV in the second (16 after its first step), and that gain is counted. One that runs out of steps may have up to 50 meV left. The size correction (after Kumagai and Oba) uses a static permittivity of 9.6 to 10.6 by axis. Of the structures in PBEsol, 16 began from random distortions, at charges of +1, 0, −1 and −2. Where PBEsol left other forms near the best there, the lowest few were relaxed in r²SCAN too. That stage found no clearly lower state that is counted.", "Only the nearest neighbours are listed, so longer bonds may be left out.", "Every value leaves out spin–orbit coupling, which in r²SCAN hardly changes the host's gap.", "The host was relaxed with its symmetry kept. On a coarser k-mesh that both codes took, VASP's gap with the supercell's PAW files differs from our DFT code's in HSE06 by −0.009 eV (−0.3%), and in DD-RSH-CAM by −0.003 eV (−0.1%).", "DD-RSH-CAM's share of exact exchange comes from the electronic permittivity in r²SCAN, and wasn't made self-consistent. Fitted to the screening in the random-phase approximation on r²SCAN's bands, its inverse range is 1.44 Å⁻¹.", "The search can still miss a lower structure. In 91 settled defects of a random sample, twelve further random starting structures at each charge that they held lowered the least energy at some Fermi level by over 0.1 eV in 11, in r²SCAN's first supercell. The median of those falls was 0.4 eV (17% of the gap), and the largest 1.9 eV. Counting unstable charges too, 27 of 424 states fell by over 0.1 eV. This record's values include no such further random structures.", "To scale any error here, 0.1 eV is 3.1% of this crystal's gap in HSE06. The tests and other runs of ours that the methods' notes cite mostly used earlier builds of the programs."], "on r²SCAN": ["Aligned by the mean electrostatic potential, HSE06's valence-band top lies 0.56 eV below r²SCAN's, and its conduction-band bottom 0.32 eV above r²SCAN's, whose gap is 2.33 eV with the supercell's settings. Unless it is said below, a deep level stays put while those edges move, so its depth changes by that edge's shift.", "With r²SCAN, VASP also relaxed the states that are stable or nearly so in a larger supercell, of 140 atoms whose images lie 12.2 Å apart, and corrected them likewise. That changed their energies by +0.05 eV at +1, +0.11 eV at 0, +0.06 eV at −1 and −0.12 eV at −2. The results include those changes, while the structures and the relaxation that follows a capture are the first cell's. Any other charge takes the change of the nearest one that was repeated. Counting from the valence-band top, the first cell alone gave (+1/0) at 0.63 eV; (0/−1) at 1.56 eV; (−1/−2) at 2.98 eV. A still larger cell might move (−1/−2) by up to as much again, either way.", "At a charge of −2, it has 4 N at 2.02 to 2.07 Å, where Ga had 4 N at 1.95 Å. At a charge of −1, with one unpaired electron and 60% of the atoms' spin on one Cu, it has 4 N at 1.98 to 2.02 Å, where Ga had 4 N at 1.95 Å. At a charge of 0, with two unpaired electrons and 43% of the atoms' spin on one Cu, it has 4 N at 1.97 Å, where Ga had 4 N at 1.95 Å. At a charge of +1, with three unpaired electrons and 33% of the atoms' spin on one Cu, it has 4 N at 1.95 Å, where Ga had 4 N at 1.95 Å.", "At a charge of 0 the defect can capture an electron from the conduction-band bottom, which frees 1.71 eV. The atoms then move, by 1.0 amu^½ Å in mass-weighted distance, and give 0.37 eV to phonons, so the emission peaks at 1.34 eV. Of that relaxation, 0.15 eV is the correction for the cell's size, mostly for the ions' polarisation beyond it. The motion and its forces are only those within the cell. By the forces that set off that motion, the phonons' mean energy is 68 meV, and so the Huang–Rhys factor is 5.4. That makes the band 0.37 eV wide at half its height in the cold, and 0.40 eV at 300 K. The two states' parabolas cross 1.2 eV up, which is the classical barrier to capture without light. Any error in HSE06's gap passes into these energies. Stiff modes rule the phonons' mean energy, so the Huang–Rhys factor is a lower bound. This isn't the light of a transition within Cu's own d or f shells, which wasn't calculated. In our tests of an earlier version of this method in GaN, emission peaks were 0.15 to 0.9 eV too low, or 4 to 26% of its gap.", "Where Cu has a partly filled d or f shell, its levels are less sure, since r²SCAN misplaces such a shell.", "N₂ is taken as no richer than at 1000 K and 1 bar, and all else is at 0 K.", "HSE06 often makes so wide a gap too narrow, by a few tenths of an eV or, in the widest, by over 2 eV, so levels may lie further from one edge or both than is given, and one just inside the true gap may be missed. The edges' error also passes into the formation energies of charged states, and of those with a shallow or localised carrier.", "The chemical potentials rest on energies at 0 K in r²SCAN, by our DFT code, of the elements, the host and any competing phases, each relaxed within its symmetry and searched for lower magnetic states in small cells. Those phases were picked from lists of known and predicted crystals by earlier calculations and learned potentials' estimates, so one may have been missed. Unmeasured cells that seem to be only the host with a little of the guest weren't counted.", "The potentials depend on a compound of which our lists have no measured structure. If it isn't really so stable, the defect would usually cost less."], "on HSE06": ["Our DFT code then relaxed the perfect cell and four of the defect's structures in HSE06, on the same lattice. The perfect cell's atoms hardly moved. The valence-band top and the gap of 3.21 eV are HSE06's by our DFT code for the crystal's own cell, whose atoms were relaxed likewise, but on a k-mesh and with its symmetry kept. That hardly changed the gap.", "At each structure's end our DFT code searched for a lower electronic state, with the net spin free. The atoms were held in that search, so it can miss a state that is lower only once they have moved. For the states that count it found none more than 0.03 eV lower.", "With r²SCAN, VASP also relaxed the states that are stable or nearly so in a larger supercell, of 140 atoms whose images lie 12.2 Å apart, and corrected them likewise. That changed their energies by +0.05 eV at +1, +0.11 eV at 0, +0.06 eV at −1 and −0.12 eV at −2. HSE06 wasn't run in that cell, and its energies at those charges are given the same changes. A still larger cell might move a level by up to as much again, either way. Any other charge takes the change of the nearest one that was repeated.", "As the Fermi level rises through the gap, the defect's charge goes from +1 to 0, then −1, then −2. (+1/0) lies 0.34 eV above the valence-band top and 2.88 eV below the conduction-band bottom. (0/−1) lies 1.04 eV above the valence-band top and 2.17 eV below the conduction-band bottom. (−1/−2) lies 2.84 eV above the valence-band top and 0.37 eV below the conduction-band bottom.", "Counting from the valence-band top, the study from r²SCAN's energies, in the same gap, has (+1/0) at 0.70 eV; (0/−1) at 1.50 eV; (−1/−2) at 2.80 eV.", "At a charge of −2, it has 4 N at 2.04 to 2.10 Å, where Ga had 4 N at 1.95 Å. At a charge of −1, with one unpaired electron and 69% of the atoms' spin on one Cu, it has 4 N at 1.96 to 2.05 Å, where Ga had 4 N at 1.95 Å. At a charge of 0, with two unpaired electrons and 42% of the atoms' spin on one Cu, it has 4 N at 1.96 to 2.00 Å, where Ga had 4 N at 1.95 Å. At a charge of +1, with three unpaired electrons and 81% of the atoms' spin on one Cu and four N, it has 4 N at 1.96 Å, where Ga had 4 N at 1.95 Å.", "The defect's own relaxation in HSE06 gained 0.01 eV at +1, 0.01 eV at 0, 0.01 eV at −1 and 0.03 eV at −2.", "At a charge of 0 the defect can capture an electron from the conduction-band bottom, which frees 2.17 eV. The atoms then move, by 1.1 amu^½ Å in mass-weighted distance, and give 0.42 eV to phonons, so the emission peaks at 1.75 eV. Of that relaxation, 0.16 eV is the correction for the cell's size, mostly for the ions' polarisation beyond it. The motion and its forces are only those within the cell. By the forces that set off that motion, the phonons' mean energy is 67 meV, and so the Huang–Rhys factor is 6.3. That makes the band 0.40 eV wide at half its height in the cold, and 0.43 eV at 300 K. The two states' parabolas cross 1.8 eV up, which is the classical barrier to capture without light. Any error in HSE06's gap passes into these energies. Stiff modes rule the phonons' mean energy, so the Huang–Rhys factor is a lower bound. This isn't the light of a transition within Cu's own d or f shells, which wasn't calculated. This hybrid's light, as it's calculated here, wasn't checked against measurement.", "Where Cu has a partly filled d or f shell, its levels are less sure, since its starting structures and spins come from semilocal functionals, and a hybrid too can misplace such a shell.", "HSE06 often makes so wide a gap too narrow, by a few tenths of an eV or, in the widest, by over 2 eV, so levels may lie further from one edge or both than is given, and one just inside the true gap may be missed.", "The search can miss holes that are trapped on separate anions, and the hybrid was given a further start for them only where its notes say so, on one choice of atoms. So a state with several holes may lie lower than any here, by some tenths of an eV or more, which would move or add levels on the valence band's side."], "on DD-RSH-CAM": ["Our DFT code then relaxed the perfect cell and four of the defect's structures in DD-RSH-CAM, on the same lattice. The perfect cell's atoms hardly moved. The valence-band top and the gap of 3.63 eV are DD-RSH-CAM's by our DFT code for the crystal's own cell, whose atoms were relaxed likewise, but on a k-mesh and with its symmetry kept. That hardly changed the gap. DD-RSH-CAM's share of exact exchange falls from 100% at short range to 18% at long range, which is the inverse of the crystal's electronic permittivity, and is half way between at 0.3 Å.", "At each structure's end our DFT code searched for a lower electronic state, with the net spin free. The atoms were held in that search, so it can miss a state that is lower only once they have moved. For the states that count it found none more than 0.03 eV lower.", "With r²SCAN, VASP also relaxed the states that are stable or nearly so in a larger supercell, of 140 atoms whose images lie 12.2 Å apart, and corrected them likewise. That changed their energies by +0.05 eV at +1, +0.11 eV at 0, +0.06 eV at −1 and −0.12 eV at −2. DD-RSH-CAM wasn't run in that cell, and its energies at those charges are given the same changes. A still larger cell might move a level by up to as much again, either way. Any other charge takes the change of the nearest one that was repeated.", "As the Fermi level rises through the gap, the defect's charge goes from +1 to 0, then −1. (+1/0) lies 0.33 eV above the valence-band top and 3.30 eV below the conduction-band bottom. (0/−1) lies 1.13 eV above the valence-band top and 2.51 eV below the conduction-band bottom.", "Counting from the valence-band top, the study from r²SCAN's energies, in HSE06's gap of 3.2 eV, has (+1/0) at 0.70 eV; (0/−1) at 1.50 eV; (−1/−2) at 2.80 eV. That puts (+1/0) 2.52 eV, (0/−1) 1.71 eV and (−1/−2) 0.41 eV below HSE06's conduction-band bottom.", "At a charge of −1, with one unpaired electron and 88% of the atoms' spin on one Cu, it has 4 N at 1.97 to 2.06 Å, where Ga had 4 N at 1.95 Å. At a charge of 0, with two unpaired electrons and 76% of the atoms' spin on one Cu and one N, it has 4 N at 1.95 to 2.28 Å, where Ga had 4 N at 1.95 Å. At a charge of +1, with three unpaired electrons and 65% of the atoms' spin on one Cu and two N, it has 4 N at 1.90 to 2.08 Å, where Ga had 4 N at 1.95 Å.", "The defect's own relaxation in DD-RSH-CAM gained 0.18 eV at +1, 0.18 eV at 0, 0.03 eV at −1 and 0.06 eV at −2.", "At a charge of 0 the defect can capture an electron from the conduction-band bottom, which frees 2.51 eV. The atoms then move, by 2.1 amu^½ Å in mass-weighted distance, and give 0.64 eV to phonons, so the emission peaks at 1.86 eV. Of that relaxation, 0.17 eV is the correction for the cell's size, mostly for the ions' polarisation beyond it. The motion and its forces are only those within the cell. By the forces that set off that motion, the phonons' mean energy is 52 meV, and so the Huang–Rhys factor is 12. That makes the band 0.43 eV wide at half its height in the cold, and 0.49 eV at 300 K. The two states' parabolas cross 1.3 eV up, which is the classical barrier to capture without light. Any error in DD-RSH-CAM's gap passes into these energies. Stiff modes rule the phonons' mean energy, so the Huang–Rhys factor is a lower bound. This isn't the light of a transition within Cu's own d or f shells, which wasn't calculated. This hybrid's light, as it's calculated here, wasn't checked against measurement.", "Where Cu has a partly filled d or f shell, its levels are less sure, since its starting structures and spins come from semilocal functionals, and a hybrid too can misplace such a shell.", "The search can miss holes that are trapped on separate anions, and the hybrid was given a further start for them only where its notes say so, on one choice of atoms. So a state with several holes may lie lower than any here, by some tenths of an eV or more, which would move or add levels on the valence band's side."]}, "run_times": ["HSE06 single point, with a search for lower states, in our DFT code (72 atoms): 183 s on 8 vCPUs (AMD EPYC).", "HSE06 relaxation, with a search for lower states, in our DFT code (72 atoms): 93 s on 8 vCPUs (AMD EPYC).", "HSE06 band edges of the host in our DFT code (4 atoms): 6 s on 16 vCPUs (AMD EPYC).", "HSE06 relaxation of the host's own cell in our DFT code (4 atoms): 14 s on 8 vCPUs (Intel Xeon).", "HSE06 band edges of the host in our DFT code (4 atoms): 13 s on 8 vCPUs (AMD EPYC).", "HSE06 relaxation, with a search for lower states, in our DFT code, 4 runs (72 atoms): 19 to 28 s each on one H200.", "DD-RSH-CAM single point, with a search for lower states, in our DFT code (72 atoms): 326 s on 8 vCPUs (AMD EPYC).", "DD-RSH-CAM relaxation, with a search for lower states, in our DFT code (72 atoms): 157 s on 8 vCPUs (AMD EPYC).", "DD-RSH-CAM band edges of the host in our DFT code (4 atoms): 7 s on 16 vCPUs (AMD EPYC).", "DD-RSH-CAM relaxation of the host's own cell in our DFT code (4 atoms): 15 s on 8 vCPUs (AMD EPYC).", "DD-RSH-CAM band edges of the host in our DFT code (4 atoms): 21 s on 8 vCPUs (Intel Xeon).", "DD-RSH-CAM relaxation, with a search for lower states, in our DFT code, 4 runs (72 atoms): 21 to 115 s each on one H200.", "HSE06 single point, with a search for lower states, in our DFT code (72 atoms): 32 s on one H200.", "DD-RSH-CAM single point, with a search for lower states, in our DFT code (72 atoms): 70 s on one H200.", "HSE06 single point of a reference in our DFT code, 2 runs (1 to 4 atoms): 15 to 38 s each on 8 vCPUs (AMD EPYC).", "r²SCAN single point, with a search for lower states, in our DFT code, 5 runs (72 atoms): 39 to 153 s each on 8 vCPUs (AMD EPYC, Intel Xeon).", "r²SCAN single point of a reference in our DFT code, 2 runs (1 to 4 atoms): 4 s each on 8 vCPUs (AMD EPYC).", "G₀W₀ of the host in our DFT code (4 atoms): 4 s on 32 vCPUs (AMD EPYC).", "G₀W₀ of a doped supercell in our DFT code (72 atoms): 113 s on 16 vCPUs (Intel Xeon)."]}